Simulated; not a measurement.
{"title": "As in place of Si, by its depth in Si(001)-2×1, strained by −3.0% in its plane", "sort": "surface segregation", "process": "epitaxy on Si from the vapour, or its doping, pretreatment or contamination", "equation": "As (deep) + Si (shallow) → As (shallow) + Si (deep)", "surface": "Si(001)-2×1, strained by −3.0% in its plane: rows of dimers, eight to a cell. It is clean.", "series": [{"series": "surface segregation, as the strain changes (dopant: As; crystal: Si; face: (001)-2×1; cover: none)", "what_changes": "the strain", "here": "strained by −3.0% in its plane"}, {"series": "surface segregation, as the dopant changes (crystal: Si; face: (001)-2×1; cover: none; strain: strained by −3.0% in its plane)", "what_changes": "the dopant", "here": "As"}, {"series": "surface segregation, as the crystal changes (dopant: As; face: (001)-2×1; cover: none; strain: strained by −3.0% in its plane)", "what_changes": "the crystal", "here": "Si"}, {"series": "surface segregation, as the cover changes (dopant: As; crystal: Si; face: (001)-2×1; strain: strained by −3.0% in its plane)", "what_changes": "the cover", "here": "none"}], "method": {"slab": "The slab has 14 atomic layers, and was built, before its strain, at the bulk's r²SCAN+rVV10 lattice constants. Its lowest two layers are held, as is the underside's ending of H. The top's reconstruction and cover were chosen, and weren't tested against others. The dopant was relaxed from the lattice's sites. No other form, such as an interstitial, was searched for. For this record DFT relaxed all but the 64 held atoms of the slab's 256 (Si₂₂₃AsH₃₂), in a periodic cell of 14.91 by 14.91 Å at 90° (2.22 nm²) that is 32.5 Å high. Any DFT that went into making the slab beforehand, as for its lattice constants, was done in our DFT code, another plane-wave PAW code.", "dft": "Plane-wave PAW DFT in VASP 6.6.1, with a cutoff of 500 eV, the single k-point (0.25, 0.25), Gaussian smearing of 0.02 eV and a dipole correction. The PAW datasets are VASP's As_d, H_GW and Si, whose projectors are applied in real space on slabs. Structures were converged on r²SCAN+rVV10's own forces, to 0.03 eV/Å unless a doubt says otherwise, by our optimiser, in which a learned potential only chooses the next point. Each energy is then a single point from a fresh start, with its total moment held at a whole number. Where a closed shell on a slab had orbitals that polarise easily, or a narrow gap, a start with opposed moments was tried too, and a triplet if that won, if the gap was narrow or, in r²SCAN+rVV10, if one atom had filled and empty levels close together. A molecule with a small gap was tried at other total moments. Other methods began from r²SCAN+rVV10's moments, and on a slab kept an open shell's total. The lowest state is given, and that search can miss a lower one. The values in HSE06-D3(BJ), rev-vdW-DF2 and RPBE are such single points on r²SCAN+rVV10's structures, and not those methods' own minima or saddles. RPBE has no dispersion term, so can put a state that dispersion binds, as it does a large adsorbed molecule, far too high. Short launches in RPBE start each run, seed its spins, and print the charges of r²SCAN+rVV10's orbitals, which they then hold still. Their energies and forces, of which VASP can warn, aren't used.", "search": "Each slab was relaxed by DFT from the built lattice, with no search for rebuilt forms, so a lower form may exist."}, "known_errors": ["This sort of step missed our check against measurements. Against 6 measured segregation enthalpies on Si(001) and Ge(001), r²SCAN+rVV10 was off by 0.29 eV on average (53% of their mean size), and too low in 4. On the same structures the error was 0.30 eV (53%) in HSE06-D3(BJ), 0.26 eV (47%) in rev-vdW-DF2, 0.28 eV (51%) in RPBE. Of 9 differences over 0.3 eV between those cases, r²SCAN+rVV10 had the right sign in 8, and was off by 0.39 eV (72%) on average. The references are all one laboratory's, from growth that may not have reached equilibrium, and no compound was checked. These checks, and any counts of repeated searches, are from calculations in our DFT code, another code. On our DFT code's structures for 81 cases, VASP's barriers and energies differed from that code's by a mean 0.016 eV in r²SCAN+rVV10 (1.4% of their mean size), by 0.009 eV or less in HSE06-D3(BJ) and RPBE (under 1%), and by 0.031 eV in rev-vdW-DF2 (3%). In the 38 quickest of 64 cases that were repeated whole, r²SCAN+rVV10's values differed by a median 0.013 eV (1%). But three of those searches ended with another path or site, and had values up to fourfold, or 1.5 eV, apart.", "In our DFT code, a finer k-mesh moved barriers and reaction energies by under 0.01 eV on average (under 1%), and by 0.17 eV at most.", "Segregation energies can depend more on the k-mesh than that average, where the dopant gives a carrier. A dopant can also give its carrier to the surface's own states, and its energy then needn't have levelled off by the deep reference's layer. Those tests were in our DFT code.", "Energies are electronic ones, extrapolated to no smearing, with no zero-point, thermal or entropy terms and no spin–orbit coupling. They hold for this slab and coverage, and the slab's size wasn't varied for this case."], "doubts": ["Some of these results are doubtful; see the notes after them."], "values": [{"quantity": "segregation energy to the top atomic layer", "definition": "The neutral slab's energy with the As atom there, less that with it in the ninth atomic layer, so it's negative where the shallower site is favoured. There is one As atom to 222 Å² of the face, so neither state is the dilute bulk's. A state whose carrier was spread out was also relaxed from the structure and moments of one in which it's trapped.", "eV": {"r²SCAN+rVV10": -1.41, "HSE06-D3(BJ)": -1.38, "rev-vdW-DF2": -1.22, "RPBE": -1.27}, "agreement": "The slab's 3 methods with dispersion agree on the sign, and span 0.19 eV, or 13% of r²SCAN+rVV10's value. RPBE, without dispersion, has the same sign as r²SCAN+rVV10."}, {"quantity": "segregation energy to the second atomic layer", "definition": "As for the value before, at this site.", "eV": {"r²SCAN+rVV10": -0.4, "HSE06-D3(BJ)": -0.45, "rev-vdW-DF2": -0.32, "RPBE": -0.36}, "agreement": "The slab's 3 methods with dispersion agree on the sign, and span 0.13 eV, or 32% of r²SCAN+rVV10's value. RPBE, without dispersion, has the same sign as r²SCAN+rVV10."}, {"quantity": "segregation energy to the third atomic layer (between the dimer rows)", "definition": "As for the value before, at this site.", "eV": {"r²SCAN+rVV10": -0.08, "HSE06-D3(BJ)": -0.07, "rev-vdW-DF2": -0.08, "RPBE": -0.09}, "agreement": "The slab's 3 methods with dispersion agree on the sign, and span 0.01 eV. RPBE, without dispersion, has the same sign as r²SCAN+rVV10."}, {"quantity": "segregation energy to the third atomic layer (under a dimer row)", "definition": "As for the value before, at this site.", "eV": {"r²SCAN+rVV10": -0.41, "HSE06-D3(BJ)": -0.45, "rev-vdW-DF2": -0.28, "RPBE": -0.3}, "agreement": "The slab's 3 methods with dispersion agree on the sign, and span 0.17 eV, or 41% of r²SCAN+rVV10's value. RPBE, without dispersion, has the same sign as r²SCAN+rVV10."}, {"quantity": "segregation energy to the fourth atomic layer (between the dimer rows)", "definition": "As for the value before, at this site.", "eV": {"r²SCAN+rVV10": -0.12, "HSE06-D3(BJ)": -0.12, "rev-vdW-DF2": -0.12, "RPBE": -0.12}, "agreement": "The slab's 3 methods with dispersion agree on the sign, and span 0.00 eV, or 0% of r²SCAN+rVV10's value. RPBE, without dispersion, has the same sign as r²SCAN+rVV10."}, {"quantity": "segregation energy to the fourth atomic layer (under a dimer row)", "definition": "As for the value before, at this site.", "eV": {"r²SCAN+rVV10": -0.36, "HSE06-D3(BJ)": -0.37, "rev-vdW-DF2": -0.3, "RPBE": -0.29}, "agreement": "The slab's 3 methods with dispersion agree on the sign, and span 0.07 eV, or 19% of r²SCAN+rVV10's value. RPBE, without dispersion, has the same sign as r²SCAN+rVV10."}, {"quantity": "segregation energy to the sixth atomic layer", "definition": "As for the value before, at this site.", "eV": {"r²SCAN+rVV10": -0.11, "HSE06-D3(BJ)": -0.11, "rev-vdW-DF2": -0.09, "RPBE": -0.1}, "agreement": "The slab's 3 methods with dispersion agree on the sign, and span 0.02 eV, or 18% of r²SCAN+rVV10's value. RPBE, without dispersion, has the same sign as r²SCAN+rVV10."}], "notes": ["HSE06-D3(BJ)'s values, and any that build on them, are less sure for the state “As in the third atomic layer (between the dimer rows)”, the state “As in the fourth atomic layer (between the dimer rows)”, the state “As in the fourth atomic layer (under a dimer row)”, the state “As in the sixth atomic layer” and the state “As in the ninth atomic layer”, where r²SCAN+rVV10's gap is under 0.3 eV, since exact exchange on so few k-points can open a false gap.", "HSE06-D3(BJ)'s exact exchange is on VASP's coarser grid (PRECFOCK = Fast). "], "states": {"about": "All of these are r²SCAN+rVV10's, unless a key names another method. An atom's number is its place in the cell, and a bonded neighbour is any atom within about 1.3 times the sum of the covalent radii, which at a saddle can be a mere contact. An atom's moment is that within its Voronoi cell. A slab's gap and edges are those of the whole thin slab at its k-points, surface states and underside included, so they aren't the material's own. Those points omit Γ, so they can overstate even the slab's gap, and serve only to compare states. The dipole is the whole cell's, and is positive where its positive end is on top. Bader's charges are left out where their basins were doubtful, and on a slab with covalent bonds between like atoms, where their signs can mislead. Hirshfeld's are on another scale, and are usually several times smaller. ", "each": [{"state": "As in the top atomic layer", "formula": "Si₂₂₃AsH₃₂", "forms_relaxed_by_dft": 2, "bonded_neighbours_Å": {"As11": "Si23 2.40, Si27 2.40, Si12 2.41"}, "hirshfeld_charges_e": {"As11": -0.04}, "moments_muB": {"cell": 1.0, "Si12": 0.62}, "gap_eV": {"r²SCAN+rVV10": 0.67, "HSE06-D3(BJ)": 1.05}, "band_edges_from_the_vacuum_eV": {"r²SCAN+rVV10": {"highest_filled": -5.26, "lowest_empty": -4.59}, "HSE06-D3(BJ)": {"highest_filled": -5.46, "lowest_empty": -4.4}}, "dipole_e_Å": -0.25, "positions_Å": "As11 7.93 7.46 25.10; Si12 10.32 7.46 24.82; Si23 7.58 5.57 23.66; Si27 7.58 9.35 23.66"}, {"state": "As in the second atomic layer", "formula": "Si₂₂₃AsH₃₂", "forms_relaxed_by_dft": 5, "bonded_neighbours_Å": {"As23": "Si39 2.37, Si11 2.38, Si38 2.39, Si7 2.44"}, "hirshfeld_charges_e": {"As23": 0.01}, "moments_muB": {"cell": 1.0, "Si11": 0.64}, "gap_eV": {"r²SCAN+rVV10": 0.57, "HSE06-D3(BJ)": 0.91}, "band_edges_from_the_vacuum_eV": {"r²SCAN+rVV10": {"highest_filled": -5.21, "lowest_empty": -4.64}, "HSE06-D3(BJ)": {"highest_filled": -5.35, "lowest_empty": -4.44}}, "dipole_e_Å": -0.37, "positions_Å": "Si7 7.98 3.76 25.19; Si11 8.26 7.50 24.85; As23 7.56 5.59 23.62; Si38 5.53 5.60 22.34; Si39 9.35 5.60 22.07"}, {"state": "As in the third atomic layer (between the dimer rows)", "formula": "Si₂₂₃AsH₃₂", "forms_relaxed_by_dft": 3, "bonded_neighbours_Å": {"As38": "Si54 2.41, Si58 2.41, Si23 2.41, Si22 2.41"}, "hirshfeld_charges_e": {"As38": 0.04}, "moments_muB": {"cell": 1.0, "Si6": 0.11}, "gap_eV": {"r²SCAN+rVV10": 0.16, "HSE06-D3(BJ)": 0.21}, "band_edges_from_the_vacuum_eV": {"r²SCAN+rVV10": {"highest_filled": -4.73, "lowest_empty": -4.57}, "HSE06-D3(BJ)": {"highest_filled": -4.58, "lowest_empty": -4.37}}, "dipole_e_Å": -0.37, "positions_Å": "Si22 3.56 5.72 23.68; Si23 7.63 5.46 23.67; As38 5.59 5.59 22.39; Si54 5.57 3.68 20.93; Si58 5.62 7.51 20.93"}, {"state": "As in the third atomic layer (under a dimer row)", "formula": "Si₂₂₃AsH₃₂", "forms_relaxed_by_dft": 2, "bonded_neighbours_Å": {"As39": "Si55 2.35, Si59 2.35, Si24 2.40, Si23 2.40"}, "hirshfeld_charges_e": {"As39": 0.02}, "moments_muB": {"cell": 1.0, "Si8": 0.62}, "gap_eV": {"r²SCAN+rVV10": 0.48, "HSE06-D3(BJ)": 0.78}, "band_edges_from_the_vacuum_eV": {"r²SCAN+rVV10": {"highest_filled": -5.13, "lowest_empty": -4.65}, "HSE06-D3(BJ)": {"highest_filled": -5.23, "lowest_empty": -4.45}}, "dipole_e_Å": -0.42, "positions_Å": "Si23 7.58 5.49 23.66; Si24 11.08 5.64 23.70; As39 9.35 5.57 22.04; Si55 9.31 3.65 20.70; Si59 9.33 7.50 20.70"}, {"state": "As in the fourth atomic layer (between the dimer rows)", "formula": "Si₂₂₃AsH₃₂", "forms_relaxed_by_dft": 3, "bonded_neighbours_Å": {"As58": "Si75 2.40, Si38 2.41, Si42 2.41, Si74 2.41"}, "hirshfeld_charges_e": {"As58": 0.04}, "moments_muB": {"cell": 1.0}, "gap_eV": {"r²SCAN+rVV10": 0.14, "HSE06-D3(BJ)": 0.19}, "band_edges_from_the_vacuum_eV": {"r²SCAN+rVV10": {"highest_filled": -4.74, "lowest_empty": -4.6}, "HSE06-D3(BJ)": {"highest_filled": -4.6, "lowest_empty": -4.41}}, "dipole_e_Å": -0.43, "positions_Å": "Si38 5.59 5.54 22.43; Si42 5.59 9.37 22.43; As58 5.62 7.46 20.96; Si74 3.75 7.46 19.44; Si75 7.48 7.46 19.43"}, {"state": "As in the fourth atomic layer (under a dimer row)", "formula": "Si₂₂₃AsH₃₂", "forms_relaxed_by_dft": 2, "bonded_neighbours_Å": {"As59": "Si75 2.36, Si76 2.36, Si43 2.38, Si39 2.38"}, "hirshfeld_charges_e": {"As59": 0.02}, "moments_muB": {"cell": 1.0, "Si8": 0.15, "Si16": 0.15, "Si11": 0.13}, "gap_eV": {"r²SCAN+rVV10": 0.17, "HSE06-D3(BJ)": 0.25}, "band_edges_from_the_vacuum_eV": {"r²SCAN+rVV10": {"highest_filled": -4.78, "lowest_empty": -4.6}, "HSE06-D3(BJ)": {"highest_filled": -4.65, "lowest_empty": -4.4}}, "dipole_e_Å": -0.42, "positions_Å": "Si39 9.33 5.54 22.18; Si43 9.33 9.37 22.17; As59 9.32 7.45 20.76; Si75 7.37 7.46 19.43; Si76 11.30 7.46 19.46"}, {"state": "As in the sixth atomic layer", "formula": "Si₂₂₃AsH₃₂", "forms_relaxed_by_dft": 3, "bonded_neighbours_Å": {"As87": "Si102 2.38, Si75 2.39, Si71 2.39, Si103 2.39"}, "hirshfeld_charges_e": {"As87": 0.04}, "moments_muB": {"cell": 1.0}, "gap_eV": {"r²SCAN+rVV10": 0.13, "HSE06-D3(BJ)": 0.18}, "band_edges_from_the_vacuum_eV": {"r²SCAN+rVV10": {"highest_filled": -4.75, "lowest_empty": -4.62}, "HSE06-D3(BJ)": {"highest_filled": -4.61, "lowest_empty": -4.43}}, "dipole_e_Å": -0.6, "positions_Å": "Si71 7.39 3.68 19.52; Si75 7.43 7.51 19.51; As87 7.42 5.59 18.09; Si102 5.54 5.59 16.64; Si103 9.37 5.59 16.70"}, {"state": "As in the ninth atomic layer", "formula": "Si₂₂₃AsH₃₂", "forms_relaxed_by_dft": 3, "bonded_neighbours_Å": {"As139": "Si122 2.39, Si155 2.39, Si151 2.39, Si123 2.39"}, "hirshfeld_charges_e": {"As139": 0.04}, "moments_muB": {"cell": 1.0}, "gap_eV": {"r²SCAN+rVV10": 0.09, "HSE06-D3(BJ)": 0.12}, "band_edges_from_the_vacuum_eV": {"HSE06-D3(BJ)": {"highest_filled": -4.59, "lowest_empty": -4.47}}, "dipole_e_Å": -0.83, "positions_Å": "Si122 5.54 7.46 15.33; Si123 9.37 7.46 15.38; As139 7.47 7.46 13.93; Si151 7.47 5.54 12.51; Si155 7.47 9.38 12.51"}]}, "notes_on_the_results": {"doubts": ["In the deep reference the dopant's carrier is spread out, while with the dopant in some shallower sites it's trapped on one other atom. Those values include that trapping, which a hybrid tends to favour."]}, "run_times": ["r²SCAN+rVV10 relaxation in VASP, with the learned potential PET-MAD choosing the steps, 23 runs (256 atoms): 5,237 to 28,434 s each on 32 vCPUs (AMD EPYC, Intel Xeon).", "r²SCAN+rVV10 single point in VASP, after a rough start in RPBE, 23 runs (256 atoms): 1,641 to 14,300 s each on 32 vCPUs (AMD EPYC, Intel Xeon).", "rev-vdW-DF2 single point in VASP, after a rough start in RPBE, 8 runs (256 atoms): 1,553 to 4,949 s each on 32 vCPUs (AMD EPYC, Intel Xeon).", "RPBE single point in VASP, after a rough start in RPBE, 8 runs (256 atoms): 1,347 to 2,593 s each on 32 vCPUs (AMD EPYC, Intel Xeon).", "HSE06-D3(BJ) single point in VASP, after a rough start in RPBE, 8 runs (256 atoms): 13,980 to 49,108 s each on 32 vCPUs (AMD EPYC, Intel Xeon).", "a single point in VASP, with no result as it passed its time limit: 54,004 s on 32 vCPUs (AMD EPYC)."]}